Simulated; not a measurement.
{"formula": "Sr3SnRuO7", "space_group": "I4mm", "property": "electric field gradients and quadrupole couplings", "method": {"name": "r²SCAN", "program": "dft", "known_error": "In our tests on 74 crystals, none a known magnet or with a U, 83 quadrupole couplings lay typically 10% from the measured ones, but small ones can be far off, and in four salts with nearly degenerate d orbitals Fe's Mössbauer splittings were mostly 1.6 to 3 times too large."}, "notes": ["The gradients are for atoms at rest. Vzz is the tensor's principal value of largest size. A coupling is the size of eQVzz/h, for the isotope's tabulated quadrupole moment Q (Stone, IAEA, INDC(NDS)-0833, 2021). A site's number counts its element's sites in the structure's order.", "Spin–orbit coupling is left out, which can move the gradients at and beside Sn. In our tests it moved some heavy elements' by next to nothing, and Bi's in Bi₂Se₃ by over half.", "The gradients are those of the magnetic state, whose order, uneven filling of the orbitals or slight distortion can give a site a gradient or an asymmetry that the structure's symmetry forbids. Where it makes a site's atoms differ, the largest is given. An NQR line leaves out the hyperfine field of that order, which would split it.", "The remaining notes are on the crystal's structure and ground state.", "Without a U, r²SCAN can turn an insulating oxide or halide with moments into a metal.", "The magnetic orders were compared without spin–orbit coupling, which is strong on Ru, and can change which is lowest.", "r²SCAN can give a metal moments that are too large, or that the real one lacks, and can choose the wrong order."], "caution": "Some of these results are doubtful; see the notes after them.", "structure": {"cell": {"a": 3.982, "c": 20.671}, "sites": [["Sr", "2a", 0, 0, 0], ["Sr", "2a", 0, 0, 0.1806], ["Sr", "2a", 0, 0, 0.3709], ["Sn", "2a", 0, 0, 0.7823], ["Ru", "2a", 0, 0, 0.5844], ["O", "2a", 0, 0, 0.4879], ["O", "2a", 0, 0, 0.6823], ["O", "2a", 0, 0, 0.8823], ["O", "4b", 0, 0.5, 0.086], ["O", "4b", 0, 0.5, 0.2804]], "relaxed_in": "r²SCAN", "starting_structure": "a calculated one, made by putting other elements into a structure from the Materials Project or the Crystallography Open Database and relaxing it with the learned potential PET-OMat"}, "values": {"sites": {"Sr1": {"Vzz_1e21_V_per_m2": -5.78, "asymmetry": 0.0, "isotope": "87Sr", "quadrupole_coupling_size_MHz": 42.6, "highest_NQR_line_MHz": 7.1}, "Sr2": {"Vzz_1e21_V_per_m2": 1.57, "asymmetry": 0.0, "isotope": "87Sr", "quadrupole_coupling_size_MHz": 11.6, "highest_NQR_line_MHz": 1.93}, "Sr3": {"Vzz_1e21_V_per_m2": -5.05, "asymmetry": 0.0, "isotope": "87Sr", "quadrupole_coupling_size_MHz": 37.2, "highest_NQR_line_MHz": 6.21}, "Sn": {"Vzz_1e21_V_per_m2": 2.45, "asymmetry": 0.0}, "Ru": {"Vzz_1e21_V_per_m2": -4.67, "asymmetry": 0.0, "isotope": "101Ru", "quadrupole_coupling_size_MHz": 51.9, "highest_NQR_line_MHz": 15.6}, "O1": {"Vzz_1e21_V_per_m2": 6.55, "asymmetry": 0.0, "Vzz_axis": "along c (towards a neighbouring Ru)", "isotope": "17O", "quadrupole_coupling_size_MHz": 4.06, "highest_NQR_line_MHz": 1.22}, "O2": {"Vzz_1e21_V_per_m2": 9.57, "asymmetry": 0.0, "Vzz_axis": "along c (along its bonds to Ru and Sn)", "isotope": "17O", "quadrupole_coupling_size_MHz": 5.93, "highest_NQR_line_MHz": 1.78}, "O3": {"Vzz_1e21_V_per_m2": 3.91, "asymmetry": 0.0, "Vzz_axis": "along c (towards a neighbouring Sn)", "isotope": "17O", "quadrupole_coupling_size_MHz": 2.42, "highest_NQR_line_MHz": 0.727}, "O4": {"Vzz_1e21_V_per_m2": 10.3, "asymmetry": 0.02, "Vzz_axis": "at right angles to c (towards a neighbouring Ru)", "isotope": "17O", "quadrupole_coupling_size_MHz": 6.4, "highest_NQR_line_MHz": 1.92}, "O5": {"Vzz_1e21_V_per_m2": 8.27, "asymmetry": 0.02, "Vzz_axis": "at right angles to c (towards a neighbouring Sn)", "isotope": "17O", "quadrupole_coupling_size_MHz": 5.12, "highest_NQR_line_MHz": 1.54}}}, "ground_state": {"method": "r²SCAN", "program": "dft", "energy_above_hull_meV_per_atom": 32, "magnetic_order": "ferromagnetic", "kind_of_order_is_decided_in_this_method": false}, "notes_on_the_results": {"notes": ["By Löwdin's projections, O2's p orbital along the axis of Vzz holds 1.52 electrons, and the two across it 1.76 each on average; O4's p orbital along the axis of Vzz holds 1.48 electrons, and the two across it 1.73 each on average; O5's p orbital along the axis of Vzz holds 1.55 electrons, and the two across it 1.78 each on average. These counts move charge from anions to cations, so they compare only between sites with like neighbours, and to about 0.03 electron. In our tests such counts followed large changes of a gradient, but not always those of about 10%.", "At Sr1, Sr2, Sr3, Sn and Ru, a coarser mesh of k-points may change the gradient by up to a quarter, or by 0.04 × 10²¹ V/m² where it is small.", "The remaining notes are on the crystal's structure and ground state.", "The magnetic order is undecided, since the lowest states are too close to rank with confidence."]}, "run_times": {"this_property": ["r²SCAN single point with electric field gradients, 2 runs (12 atoms, spin-polarised): 29 s (675 k-points) and 48 s (1,152 k-points) on 16 vCPUs (AMD EPYC).", "r²SCAN single point (12 atoms, 1,600 k-points, spin-polarised): 66 s on 16 vCPUs (AMD EPYC).", "Together these used 38 vCPU-minutes."]}}